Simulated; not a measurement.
{"formula": "CsMgH3", "space_group": "R-3m", "property": "point defect", "of": {"defect": "Cu on Mg's site", "site": ["Mg", "6c", 0, 0, 0.3791]}, "method": {"name": "HSE06 supercell at one k-point, with the atoms held where r²SCAN left them after a search in PBEsol, and corrected for its size", "program": "VASP 6.6.1, with our DFT code for the band gap and the permittivities, and pydefect 0.10.1 for the correction", "known_error": "Twelve levels of V to Ni in five semiconductors, none an oxide or halide, lay 0.2 eV too near the valence band on average and up to 0.75."}, "notes": ["VASP then ran HSE06 on five of the defect's structures and on the perfect cell, with the atoms held. Those are the states that were stable in r²SCAN or might become so, with any other spin that lay lowest in PBEsol but that neither of the two could hold, and the hybrid hasn't tested any other charge. The valence-band top is the perfect cell's highest level, moved by r²SCAN's step from its k-point to the true top, and the gap of 3.7 eV is HSE06's by our DFT code.", "Where Cu has a partly filled d or f shell, its levels are less sure, since its structures and spins come from semilocal functionals, and a hybrid too can misplace such a shell.", "The remaining notes are on the crystal's structure and ground state.", "The measured crystal that matches it was made under high pressure, and may be only metastable at normal pressure.", "The gap in r²SCAN is typically 20 to 30% too narrow, by our tests."], "caution": "Some of these results are doubtful; see the notes after them.", "structure": {"cell": {"a": 6.232, "c": 22.249}, "sites": [["Cs", "3a", 0, 0, 0], ["Cs", "6c", 0, 0, 0.2132], ["Mg", "3b", 0, 0, 0.5], ["Mg", "6c", 0, 0, 0.3791], ["H", "9e", 0.5, 0, 0], ["H", "18h", 0.1362, 0.8638, 0.5591]], "relaxed_in": "r²SCAN", "starting_structure": "a measured one, of the deuterated compound, from the Crystallography Open Database"}, "values": {"host_band_gap_eV": 3.67, "stable_charges": [3, 2, 1, -1], "further_charges_may_be_stable": true, "transition_levels": [{"charges": "+3/+2", "above_valence_band_eV": 0.55, "below_conduction_band_eV": 3.12}, {"charges": "+2/+1", "above_valence_band_eV": 0.64, "below_conduction_band_eV": 3.03}, {"charges": "+1/-1", "above_valence_band_eV": 2.34, "below_conduction_band_eV": 1.34}]}, "ground_state": {"method": "r²SCAN", "program": "our DFT code", "energy_above_hull_meV_per_atom": 0, "magnetic_order": "none"}, "notes_on_the_results": {"notes": ["Charges from +3 to −3 were calculated, in a supercell of 60 atoms whose images lie 10.3 Å apart. There, at one mean-value k-point, away from Γ, VASP relaxed 28 defect structures with PBEsol, and then, with r²SCAN, the best at each charge that the defect held. A relaxation stops, often at its first step in the second functional, once it is predicted to gain under 4 meV more in the first or 8 meV in the second, and that gain is counted. One that runs out of steps may have up to 50 meV left. The size correction (after Kumagai and Oba) uses a static permittivity of 7.9. Of two sites it is on the one that is lowest at a charge of −1, by 0.10 eV in PBEsol. Its other charges were started only there, and on another site its levels may differ.", "As the Fermi level rises through the gap, the defect's charge goes from +3 to +2, then +1, then −1. (+3/+2) lies 0.55 eV above the valence-band top and 3.12 eV below the conduction-band bottom. (+2/+1) lies 0.64 eV above the valence-band top and 3.03 eV below the conduction-band bottom. (+1/−1) lies 2.34 eV above the valence-band top and 1.34 eV below the conduction-band bottom. It takes more than one electron at once (negative U), and there the charge 0 lies 0.14 eV higher.", "Counting from the valence-band top, the study from r²SCAN's energies, in the same gap, has (+3/+2) at 0.64 eV; (+2/+1) at 0.70 eV; (+1/0) at 2.33 eV; (0/−1) at 2.35 eV.", "At a charge of −1, it has 4 H at 1.66 to 1.82 Å, where Mg had 6 H at 2.01 to 2.07 Å (of which 2 H are now 2.95 to 3.21 Å away), and lies 0.8 Å off the site. At a charge of +1, it has 5 H at 1.61 to 2.18 Å, where Mg had 6 H at 2.01 to 2.07 Å (of which 1 H is now 2.95 Å away), and lies 0.4 Å off the site, and 2 H atoms have moved 2.7 to 3.1 Å off their sites, and two H have formed a bond of 0.80 Å. At a charge of +2, with one unpaired electron and 61% of the atoms' spin on one Cu, it has 5 H at 1.62 to 2.17 Å, where Mg had 6 H at 2.01 to 2.07 Å (of which 1 H is now 2.81 Å away), and lies 0.4 Å off the site, and 2 H atoms have moved 2.9 to 3.3 Å off their sites, and two H have formed a bond of 0.76 Å. At a charge of +3, it has 4 H at 1.48 to 1.53 Å, where Mg had 6 H at 2.01 to 2.07 Å (of which 2 H are now 2.21 to 2.85 Å away), and lies 0.4 Å off the site, and 2 H atoms have moved 3.0 to 3.4 Å off their sites, and two H have formed a bond of 0.76 Å.", "No charge more positive than +3 was calculated, though it may reach one, so a level may be missing. Each charge's spin was chosen at a k-point that splits degenerate levels, and in PBEsol unless another came close there, so a higher one may be the true one. Only the nearest neighbours are listed, so longer bonds may be left out.", "The charge +2 is stable by only 0.04 eV, which is within this method's error, so it may not be stable at all. HSE06 often makes so wide a gap too narrow, by a few tenths of an eV or, in the widest, by over 2 eV, so levels may lie further from one edge or both than is given, and one just inside the true gap may be missed.", "Another form of this crystal is 3 meV per atom lower, so this one may be unstable to a distortion that this supercell can't hold."]}, "run_times": {"this_property": ["Our DFT code, r²SCAN single point (15 atoms, 49 k-points): 6 s on 4 vCPUs (Intel Xeon).", "Our DFT code, HSE06 single point with band energies (15 atoms, 25 k-points, bands at 2 k-points): 21 s on 16 vCPUs (AMD EPYC).", "Our DFT code, r²SCAN single point with band energies (15 atoms, 108 k-points, bands at 4 k-points): 10 s on 4 vCPUs (Intel Xeon).", "Our DFT code, r²SCAN DFPT Γ-point phonons, permittivity and Born charges with their ground state (15 atoms, 49 k-points, further k-points of its own for the field's response): 17 s on 16 vCPUs (AMD EPYC).", "pydefect, finite-size charge corrections, 35 runs: 2 to 4 s each on 4 vCPUs, summing to 87 s.", "Its runs, timed or not, include those on the perfect crystal, and the semilocal search for the defect's structures."]}}